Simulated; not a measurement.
{"formula": "Cs2Cu2MnCl6", "space_group": "C2/m", "property": "refractive index and optical absorption", "method": {"name": "r²SCAN+U+rVV10 by independent particles, moved to HSE06's gap, without excitons, local fields, phonons or spin–orbit coupling", "program": "dft", "known_error": "We have no test on magnets, and in our tests on 54 other crystals with direct gaps over 1.2 eV, it missed the refractive index measured below the gap by 3% on average."}, "notes": ["In a magnet one shift for all transitions is crude, and those within an ion's own shell, which colour many such crystals, are missing.", "The onsets share the error of HSE06's gap. In our tests on 44 magnetic insulators of 3d metals, HSE06 missed the measured gap, mostly an edge of absorption, by 0.7 eV on average, and was usually too wide.", "The remaining notes are on the crystal's structure and ground state.", "r²SCAN binds monovalent Cu in halides too weakly against divalent Cu and the metal, by 0.3 to 0.5 eV for each Cu atom in our tests against measurement. So it makes the real CuCl, CuBr and CuI unstable, and halides with less Cu too stable.", "In our tests on five chlorides and bromides, the gap in r²SCAN with a U was up to 1.5 eV too narrow.", "r²SCAN+U+rVV10 can choose the wrong magnetic order, or give one to a crystal that really has none."], "values": {"refractive_index_at_long_wavelengths": 1.82, "electronic_permittivity": 3.31, "refractive_index_at_589_nm": 1.86, "refractive_index_at_589_nm_by_polarisation": {"perpendicular to the ab plane": 1.84, "along b": 1.87, "along a": 1.87}, "birefringence_at_long_wavelengths": 0.031, "birefringence_at_589_nm": 0.032, "abbe_number": 25, "onset_of_direct_absorption_at_1_per_μm_eV": 3.53, "onset_above_band_gap_eV": 0.23, "onset_of_direct_absorption_at_10_per_μm_eV": 4.35, "direct_absorption_at_589_nm_per_μm": 0, "efficiency_of_an_ideal_solar_cell_0.5_μm_thick_by_direct_absorption_percent": 1.0}, "structure": {"cell": {"a": 12.643, "b": 7.307, "c": 7.529, "beta": 124.71}, "sites": [["Cs", "4i", 0.2417, 0, 0.7245], ["Cu", "4i", 0.4295, 0, 0.2898], ["Mn", "2a", 0, 0, 0], ["Cl", "4i", 0.2427, 0, 0.255], ["Cl", "8j", 0.002, 0.2377, 0.2469]], "relaxed_in": "r²SCAN+U+rVV10 (U = 1.7 eV on Mn)", "starting_structure": "a calculated one from the Alexandria database"}, "ground_state": {"method": "r²SCAN+U+rVV10", "program": "dft", "energy_above_hull_meV_per_atom": 35, "magnetic_order": "antiferromagnetic"}, "notes_on_the_results": {"notes": ["Every transition is moved up by 1.31 eV, which makes the least direct gap 3.31 eV, as in HSE06. That is also its band gap, to within 0.02 eV.", "The transition across r²SCAN+U+rVV10's least direct gap is forbidden or nearly so: its Kane energy 2|p|²/m is under 0.01 eV. The first transition at that point whose mean Kane energy is 1 eV or more lies 2.15 eV higher.", "Some polarisation reaches 1 per μm at 3.51 eV, and at 3.91 eV all of them do, a spread of 0.40 eV. The first polarisation lies along a and the last perpendicular to the ab plane, 90° apart.", "Up to 10 eV, the mean ε₂, smoothed by 0.1 eV, has a peak of 1.9 at 4.8 eV."]}, "run_times": {"this_property": ["HSE06 single point with band energies (22 atoms, 18 k-points, bands at 6 k-points, spin-polarised): 73 s on 32 vCPUs (Intel Xeon).", "r²SCAN+U+rVV10 single point with independent-particle optics (22 atoms, 72 k-points, 36-point k-mesh for the optics, 226 bands, k·p interpolation between the k-points, spin-polarised): 1.8 min on 16 vCPUs (Intel Xeon).", "r²SCAN+U+rVV10 single point with independent-particle optics (22 atoms, 72 k-points, 1 k-point for the optics, 49 empty bands, spin-polarised): 98 s on 16 vCPUs (Intel Xeon).", "Together these used 93 vCPU-minutes."]}}